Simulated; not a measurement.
{"formula": "V6O5F19", "space_group": "Cm", "property": "piezoelectric response", "method": {"name": "r²SCAN+U+rVV10 (U = 1 eV on V), from the Berry phases and stresses of strained cells, the Born charges and the vibrations at Γ, at 0 K, with those charges from Berry phases, and with the electronic permittivity in HSE06, in its magnetic order and averaged over that order's domains", "program": "dft", "known_error": "In our tests of r²SCAN on three crystals like wurtzite, d₃₃ was 2 to 20% from the measured one, and a soft crystal's coefficients, or those whose electrons' and atoms' parts largely cancel, can be much further off; none of those tests was on a magnet."}, "notes": ["Perturbation theory here doesn't take r²SCAN with spin, so the electronic permittivity, on which k² and g rest in part, is HSE06's. In our tests HSE06's electronic permittivity was 5% below the measured one in MnO, and 7 to 25% below PBEsol+U's in four oxides.", "The coefficients are the independent ones of one structural domain, in Voigt's notation, with x along a and y in the plane of a and b. e is for a held strain, and d for a free crystal. Both change sign in the inverted crystal.", "The remaining notes are on the crystal's structure and ground state.", "In our tests on five chlorides and bromides, the gap in r²SCAN with a U was up to 1.5 eV too narrow. We have tested no fluoride, whose gap may be several eV too narrow.", "r²SCAN+U+rVV10 can choose the wrong magnetic order, or give one to a crystal that really has none.", "A U can give moments to a compound with one d electron that really has none, as it does the metal SrVO₃, and VO₂, whose ions really pair."], "structure": {"cell": {"a": 5.469, "b": 23.8, "c": 5.479, "beta": 91.06}, "sites": [["V", "2a", 0, 0, 0], ["V", "2a", 0.4745, 0, 0.5254], ["V", "4b", 0.0445, 0.1667, 0.544], ["V", "4b", 0.4935, 0.1667, 0.0471], ["O", "2a", 0.269, 0, 0.7275], ["O", "4b", 0.2508, 0.1664, 0.7552], ["O", "4b", 0.2924, 0.1665, 0.2548], ["F", "2a", 0.2608, 0, 0.2423], ["F", "2a", 0.751, 0, 0.7349], ["F", "2a", 0.7695, 0, 0.2287], ["F", "4b", 0.0175, 0.2631, 0.962], ["F", "4b", 0.0215, 0.4035, 0.964], ["F", "4b", 0.0228, 0.072, 0.9634], ["F", "4b", 0.0236, 0.0964, 0.4597], ["F", "4b", 0.0238, 0.4292, 0.4678], ["F", "4b", 0.028, 0.2371, 0.4603], ["F", "4b", 0.2729, 0.3328, 0.2145], ["F", "4b", 0.2729, 0.333, 0.7098]], "relaxed_in": "r²SCAN+U+rVV10 (U = 1 eV on V)", "starting_structure": "a calculated one from the Materials Project"}, "values": {"largest_longitudinal_e_C_per_m2": 3.25, "largest_longitudinal_d_pC_per_N": 38.1, "largest_shear_d_pC_per_N": 63.7, "size_of_hydrostatic_d_pC_per_N": 17.7, "largest_longitudinal_g_mV_m_per_N": 299, "largest_thickness_coupling_k2_percent": 48.6, "largest_shear_thickness_coupling_k2_percent": 44.5, "largest_clamped_film_e31f_C_per_m2": 1.47, "largest_harvesting_figure_GPa": 13.7, "e_C_per_m2": {"e11": 0.55, "e12": 0.04, "e13": 0.33, "e15": 2.0, "e24": -0.08, "e26": 0.01, "e31": 1.65, "e32": 0.03, "e33": 1.4, "e35": 0.61}, "d_pC_per_N": {"d11": -4.0, "d12": 8.4, "d13": -8.9, "d15": 63.6, "d24": -2.7, "d26": 0.6, "d31": 20.1, "d32": -13.4, "d33": 10.4, "d35": 3.1}, "elastic_constants_GPa": {"C11": 73.9, "C12": 13.4, "C13": 28.4, "C22": 30.3, "C23": 16.1, "C33": 94.8, "C44": 28.4, "C55": 35.0, "C66": 27.4, "C15": 15.5, "C25": -0.2, "C35": 18.0, "C46": 0.6}}, "ground_state": {"method": "r²SCAN+U+rVV10", "program": "dft", "energy_above_hull_meV_per_atom": 15, "magnetic_order": "antiferromagnetic"}, "notes_on_the_results": {"notes": ["The longitudinal e is largest in size along (x, y, z) = (0.74, 0.00, 0.67), at +3.25 C/m². Of that, −0.09 comes from the electrons with the atoms held, and +3.34 from the atoms' shifts.", "A plate's most nearly longitudinal thickness vibration has a coupling k² of up to 48.6%, with the plate's normal along (x, y, z) = (−0.75, 0.00, 0.67). Along it, the static permittivity with the cell held is 6.5, and the stiffness against stretching is 57 GPa. A shear thickness vibration's k² is up to 44.5%, with the normal along (x, y, z) = (−0.98, 0.00, 0.20). Its motion is along (x, y, z) = (−0.05, 0.00, 1.00), with an e of 1.79 C/m² in size and a stiffness at zero field of 30.0 GPa. The static permittivity along that normal is 15.1.", "In a film that its substrate holds in the plane, the transverse coefficient e₃₁,f, which is the charge on its faces for a stretch in the plane, is up to 1.47 C/m² in size, with the film's normal along (x, y, z) = (0.91, 0.00, 0.42). With that normal, e₃₁,f is −1.47 C/m² for a stretch along (x, y, z) = (−0.42, 0.00, 0.91), against −0.26 for one across that. Of the −1.47, +0.17 comes from the electrons with the atoms held, and −1.64 from the atoms' shifts. The harvesting figure e₃₁,f²/ε is up to 13.7 GPa, with the normal along (x, y, z) = (−0.82, 0.00, 0.57), where e₃₁,f is 1.31 C/m² in size and the film's relative permittivity is 14.1.", "In size, the largest longitudinal d is 38.1 pC/N, along (x, y, z) = (−0.79, 0.00, 0.61). The largest voltage coefficient g of a plate with electrodes on its faces, which is d over the free crystal's permittivity, both along its normal, is 299 mV m/N, along (x, y, z) = (−0.70, 0.00, 0.71). The largest shear coefficient of any cut is 63.7 pC/N in size, with the field along a, and the shear in a plane that contains the field. The hydrostatic coefficient, which is the polarisation that an equal pressure on all sides gives, is 17.7 pC/N in size.", "For comparison, the crystal was relaxed again and calculated wholly in PBEsol, with a U of 2.4 eV on V, without dispersion forces. Its volume there is 22.9% larger, and its space group is P1. Its gap on the k-mesh is then 1.81 eV. That gives a largest longitudinal e of 2.10 C/m² and d of 84.5 pC/N, though a small error in the forces would change that d by more than a quarter. That relaxation, and any run in PBEsol with phonons or Berry phases, count in this record's times, but not in its values.", "The remaining notes are on the crystal's structure and ground state.", "The crystal's relaxation began in space group P1 with 30 atoms in the primitive cell, and ended within 0.03 Å of the higher symmetry of space group Cm."]}, "run_times": {"this_property": ["r²SCAN+U+rVV10 finite-difference Γ-point phonons with their ground state (60 atoms, 24 k-points, spin-polarised): 4.8 h on 16 vCPUs (Intel Xeon).", "r²SCAN+U+rVV10 single point with Berry-phase polarisation, 194 runs (60 atoms, spin-polarised): from 79 s to 9.1 min (both of those: 48 k-points) on 16 vCPUs, summing to 11 h.", "HSE06 single point (60 atoms, 8 k-points, spin-polarised): 34 min on 16 vCPUs (Intel Xeon).", "HSE06 DFPT permittivity and Born charges with their ground state (60 atoms, 8 k-points, further k-points of its own for the field's response, spin-polarised): 65 min on 32 vCPUs (Intel Xeon).", "PBEsol+U single point, 2 runs (60 atoms, 18 k-points, spin-polarised): 31 s to 1.9 min each on 16 vCPUs (Intel Xeon).", "PBEsol+U search for the lowest filling of the orbitals (60 atoms, 4 k-points, spin-polarised, light settings): 2.8 min on 4 vCPUs (Intel Xeon).", "PBEsol+U relaxation, 3 runs (60 atoms, spin-polarised): from 67 s (12 k-points, 2 steps) to 8.2 min (18 k-points, 21 steps) on 16 vCPUs (Intel Xeon), summing to 11 min.", "PBEsol+U single point with band energies, 2 runs (60 atoms, 50 k-points, spin-polarised): 2.9 min (bands at 60 k-points) and 4.5 min (bands at 45 k-points) on 16 vCPUs (Intel Xeon).", "PBEsol+U DFPT Γ-point phonons, permittivity and Born charges with their ground state (60 atoms, 24 k-points, further k-points of its own for the field's response, spin-polarised): 2.8 h on 16 vCPUs (Intel Xeon).", "PBEsol+U single point with Berry-phase polarisation, 13 runs (60 atoms, 75 k-points, spin-polarised): 3.2 to 5.9 min each on 16 vCPUs (Intel Xeon), summing to 54 min.", "Together these used 365 vCPU-hours."]}}